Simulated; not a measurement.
{"formula": "Sr2BiV3O11", "space_group": "P-1", "property": "point defect", "of": {"defect": "Pb on Bi's site"}, "method": {"name": "HSE06 supercell at one k-point, with the atoms held where r²SCAN left them after a search in PBEsol, and corrected for its size", "program": "VASP 6.6.1, with our DFT code for the band gap and the permittivities, and pydefect 0.10.1 for the correction"}, "notes": ["Charges from +1 to −1 were calculated, in a supercell of 68 atoms whose images lie 9.7 Å apart. There, at one mean-value k-point, away from Γ, VASP relaxed nine defect structures with PBEsol, and then, with r²SCAN, the best at each charge that the defect held. A relaxation stops, often at its first step in the second functional, once it is predicted to gain under 4 meV more in the first or 8 meV in the second, and that gain is counted. One that runs out of steps may have up to 50 meV left. The size correction (after Kumagai and Oba) uses a static permittivity of 12.8 to 20.0 by axis.", "Spin–orbit coupling is left out, and could move a level in the 6p shell of Pb by half an eV or more, though hardly one in its 6s shell.", "Only the nearest neighbours are listed, so longer bonds may be left out.", "In such a compound of Bi and V, HSE06's gap may be too wide as well as too narrow, and the levels' depths err with it."], "structure": {"cell": {"a": 6.984, "b": 7.009, "c": 10.225, "alpha": 98.87, "beta": 95.76, "gamma": 92.54}, "sites": [["Sr", "2i", 0.147, 0.2543, 0.4761], ["Sr", "2i", 0.1583, 0.6079, 0.8646], ["Bi", "2i", 0.3468, 0.076, 0.1406], ["V", "2i", 0.1392, 0.1114, 0.8351], ["V", "2i", 0.3423, 0.7634, 0.5391], ["V", "2i", 0.3683, 0.5769, 0.237], ["O", "2i", 0.0451, 0.0578, 0.2327], ["O", "2i", 0.084, 0.2584, 0.9726], ["O", "2i", 0.1634, 0.4655, 0.2633], ["O", "2i", 0.1861, 0.9139, 0.489], ["O", "2i", 0.2002, 0.2576, 0.7301], ["O", "2i", 0.1998, 0.6041, 0.5986], ["O", "2i", 0.3276, 0.7493, 0.1375], ["O", "2i", 0.3285, 0.9719, 0.8927], ["O", "2i", 0.4686, 0.1264, 0.3506], ["O", "2i", 0.4734, 0.6596, 0.4055], ["O", "2i", 0.4926, 0.4026, 0.1561]], "relaxed_in": "r²SCAN", "starting_structure": "a calculated one from the Materials Project"}, "values": {"host_band_gap_eV": 4.05, "stable_charges": [1, -1], "transition_levels": [{"charges": "+1/-1", "above_valence_band_eV": 1.53, "below_conduction_band_eV": 2.52}]}, "ground_state": {"method": "r²SCAN", "program": "our DFT code", "energy_above_hull_meV_per_atom": 0, "magnetic_order": "none"}, "notes_on_the_results": {"notes": ["VASP then ran HSE06 on four of the defect's structures and on the perfect cell, with the atoms held. Those are the states that were stable in r²SCAN or might become so, and the hybrid hasn't tested any other charge. The valence-band top is the perfect cell's highest level, moved by r²SCAN's step from its k-point to the true top, and the gap of 4.0 eV is HSE06's by our DFT code. These values leave out spin–orbit coupling, which narrows the ground state's gap by 0.09 eV.", "As the Fermi level rises through the gap, the defect's charge goes from +1 to −1. (+1/−1) lies 1.53 eV above the valence-band top and 2.52 eV below the conduction-band bottom. It takes more than one electron at once (negative U), and there the charge 0 lies 0.37 eV higher.", "Counting from the valence-band top, the study from r²SCAN's energies, in the same gap, has (+1/−1) at 1.47 eV.", "At a charge of −1, it has 6 O at 2.33 to 2.59 Å, where Bi had 6 O at 2.20 to 2.52 Å. At a charge of +1, it has 6 O at 2.12 to 2.23 Å, where Bi had 6 O at 2.20 to 2.52 Å, and lies 0.3 Å off the site.", "The remaining notes are on the crystal's structure and ground state.", "Without spin–orbit coupling, a wide gap in r²SCAN of an oxide of Bi is typically within about 10% of the measured edge of absorption."], "on_the_method": {"known_error": "Only two deep acceptors' levels were checked, which were 0.06 and 0.13 eV deeper than measured."}}, "run_times": {"this_property": ["Our DFT code, r²SCAN single point (34 atoms, 24 k-points): 10 s on 16 vCPUs (AMD EPYC).", "Our DFT code, HSE06 single point with band energies (34 atoms, 12 k-points, bands at 2 k-points): 3.6 min on 16 vCPUs (AMD EPYC).", "Our DFT code, r²SCAN single point with band energies (34 atoms, 40 k-points, bands at 4 k-points): 15 s on 16 vCPUs (AMD EPYC).", "Our DFT code, r²SCAN DFPT Γ-point phonons, permittivity and Born charges with their ground state (34 atoms, 24 k-points, further k-points of its own for the field's response): 2.3 min on 16 vCPUs (Intel Xeon).", "pydefect, finite-size charge corrections, 17 runs: 2 to 6 s each on 4 vCPUs, summing to 48 s.", "Its runs, timed or not, include those on the perfect crystal, and the semilocal search for the defect's structures."]}}